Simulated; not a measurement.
{"formula": "Hf6NiSn2", "space_group": "P-62m", "property": "plasma frequency and Fermi velocity", "method": {"name": "r²SCAN", "program": "The DFT code and BoltzTraP2 26.3.1", "known_error": "In our tests on 28 metals, its plasma frequencies missed the measured ones by 13% in the median and were mostly too high, most of all in the magnets Fe and FeSn, at 1.7 and 2.6 times the measured."}, "notes": ["BoltzTraP2 interpolated the bands from 120 irreducible k-points. The sums over the Fermi surface are at 300 K, without spin–orbit coupling. The plasma frequency is Drude's, unscreened. All electrons are taken to have one mean free path λ, which isn't calculated. Correlations that make electrons heavier are left out."], "caution": "Some of these results are doubtful; see the notes after them.", "values": {"plasma_frequency_eV": 4.13, "rms_fermi_velocity_1e5_m_per_s": 4.62, "resistivity_times_mean_free_path_1e-16_ohm_m2": 13.6, "lowest_plasma_frequency_eV": 1.95, "highest_plasma_frequency_eV": 6.6, "resistivity_times_mean_free_path_along_best_axis_1e-16_ohm_m2": 5.48, "resistivity_times_mean_free_path_along_worst_axis_1e-16_ohm_m2": 53.4}, "structure": {"cell": {"a": 7.852, "c": 3.476}, "sites": [["Hf", "3f", 0.394, 0, 0], ["Hf", "3g", 0.7574, 0, 0.5], ["Ni", "1a", 0, 0, 0], ["Sn", "2d", "1/3", "2/3", 0.5]], "relaxed_in": "r²SCAN", "starting_structure": "a calculated one from the Alexandria database"}, "ground_state": {"method": "r²SCAN", "program": "dft", "energy_above_hull_meV_per_atom": 0, "magnetic_order": "none"}, "notes_on_the_results": {"notes": ["The plasma frequency is 1.95 eV in the ab plane and 6.60 along c, with a root mean square of 4.13. On their own k-mesh, these sums have 0.63 states per eV and atom at the Fermi level.", "The resistivity times λ is 53.4 × 10⁻¹⁶ Ω m² in the ab plane and 5.48 along c, with a harmonic mean of 13.6.", "Its free electrons move almost only along one direction. Such a metal often opens a gap by a Peierls distortion, which needs a larger cell or less symmetry than the relaxation allows."]}, "run_times": {"this_property": ["r²SCAN single point with band energies (9 atoms, 275 k-points, bands at 49 k-points): 34 s on 4 vCPUs (AMD EPYC).", "r²SCAN single point with band energies, 2 runs (9 atoms, 275 k-points): 13 s (bands at 120 k-points) and 35 s (bands at 320 k-points) on 16 vCPUs (AMD EPYC).", "BoltzTraP2, band interpolation and Boltzmann transport, 2 runs (9 atoms, 10 bands): 3 s (120 irreducible k-points) and 4 s (49 irreducible k-points) on 4 vCPUs (AMD EPYC).", "Together these used 16 vCPU-minutes."]}}